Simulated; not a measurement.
{"formula": "ZnGa2SeS3", "space_group": "P1", "property": "infrared spectrum", "method": {"name": "r²SCAN, from the harmonic vibrations at Γ and the Born charges", "program": "dft", "known_error": "In our tests of r²SCAN on 200 measured infrared and Raman lines of 41 crystals, half of the frequencies were within 1.6% and nine in ten within 7%, soft ones worst, but no intensity was compared with a measurement."}, "notes": ["By symmetry, the optical modes are 18A, seen in both Raman and infrared spectra.", "Only a few kinds of bond are examined in naming a mode's motion, so it may also stretch others.", "The lines are at their harmonic, transverse frequencies. Stability away from Γ wasn't calculated. Intensities are areas, averaged over directions and for a mole of the formula as it's written. A relative one has the largest as 100. Only the main shares of the kinetic energy are given.", "The remaining notes are on the crystal's structure and ground state.", "The gap in r²SCAN is typically 20 to 30% too narrow, by our tests."], "values": {"infrared_active_lines": 18, "strongest_line_cm-1": 320, "its_intensity_km_per_mol": 482, "total_intensity_km_per_mol": 2005, "highest_polar_longitudinal_frequency_cm-1": 387, "lines": [{"frequency_cm-1": 96, "symmetry": "A", "relative_intensity": 2, "raman_active": true, "kinetic_energy": "Zn 34%, Se 29%, Ga 22%"}, {"frequency_cm-1": 105, "symmetry": "A", "relative_intensity": 2, "raman_active": true, "kinetic_energy": "Ga 34%, Zn 32%, S 20%"}, {"frequency_cm-1": 107, "symmetry": "A", "relative_intensity": 1, "raman_active": true, "kinetic_energy": "Zn 52%, Ga 28%, S 16%"}, {"frequency_cm-1": 125, "symmetry": "A", "relative_intensity": 0, "raman_active": true, "kinetic_energy": "Ga 57%, Se 23%"}, {"frequency_cm-1": 136, "symmetry": "A", "relative_intensity": 0, "raman_active": true, "kinetic_energy": "Ga 51%, S 27%, Zn 19%"}, {"frequency_cm-1": 160, "symmetry": "A", "relative_intensity": 18, "raman_active": true, "kinetic_energy": "Ga 50%, S 34%"}, {"frequency_cm-1": 198, "symmetry": "A", "relative_intensity": 8, "raman_active": true, "kinetic_energy": "Se 34%, S 30%, Zn 24%"}, {"frequency_cm-1": 215, "symmetry": "A", "relative_intensity": 19, "raman_active": true, "kinetic_energy": "S 40%, Se 38%, Zn 15%"}, {"frequency_cm-1": 242, "symmetry": "A", "relative_intensity": 23, "raman_active": true, "kinetic_energy": "Se 55%, Ga 38%"}, {"frequency_cm-1": 254, "symmetry": "A", "relative_intensity": 8, "raman_active": true, "kinetic_energy": "S 45%, Ga 26%"}, {"frequency_cm-1": 256, "symmetry": "A", "relative_intensity": 29, "raman_active": true, "kinetic_energy": "S 50%, Ga 26%, Zn 19%", "motion": "stretches Zn–S"}, {"frequency_cm-1": 270, "symmetry": "A", "relative_intensity": 24, "raman_active": true, "kinetic_energy": "S 44%, Ga 32%, Zn 21%", "motion": "stretches Zn–S"}, {"frequency_cm-1": 315, "symmetry": "A", "relative_intensity": 54, "raman_active": true, "kinetic_energy": "S 84%", "motion": "stretches Ga–S and Zn–S"}, {"frequency_cm-1": 320, "symmetry": "A", "relative_intensity": 100, "raman_active": true, "kinetic_energy": "S 67%, Ga 32%", "motion": "stretches Ga–S"}, {"frequency_cm-1": 334, "symmetry": "A", "relative_intensity": 54, "raman_active": true, "kinetic_energy": "S 82%, Ga 16%", "motion": "stretches Ga–S"}, {"frequency_cm-1": 347, "symmetry": "A", "relative_intensity": 35, "raman_active": true, "kinetic_energy": "S 81%, Ga 18%", "motion": "stretches Ga–S"}, {"frequency_cm-1": 353, "symmetry": "A", "relative_intensity": 7, "raman_active": true, "kinetic_energy": "S 90%", "motion": "stretches Ga–S"}, {"frequency_cm-1": 355, "symmetry": "A", "relative_intensity": 30, "raman_active": true, "kinetic_energy": "S 82%, Ga 17%", "motion": "stretches Ga–S"}]}, "structure": {"cell": {"a": 5.367, "b": 5.395, "c": 6.439, "alpha": 113.85, "beta": 113.92, "gamma": 90.7}, "sites": [["Zn", "1a", 0, 0, 0], ["Ga", "1a", 0.5099, 0.4934, 0.0032], ["Ga", "1a", 0.7643, 0.2554, 0.5097], ["Se", "1a", 0.3805, 0.8648, 0.2775], ["S", "1a", 0.1361, 0.1239, 0.7465], ["S", "1a", 0.6237, 0.6164, 0.7463], ["S", "1a", 0.8846, 0.3821, 0.2589]], "relaxed_in": "r²SCAN", "starting_structure": "a calculated one from the Open Quantum Materials Database"}, "ground_state": {"method": "r²SCAN", "program": "dft", "energy_above_hull_meV_per_atom": 4, "magnetic_order": "none"}, "notes_on_the_results": {"notes": ["The Born charges, as means over directions and each element's atoms, are 2.03 for Zn, 2.65 for Ga, −1.56 for Se and −1.92 for S. A line's dipole needn't follow from the mean Born charges, since their principal values run from −2.09 to −0.77 for Se and from −2.54 to −1.09 for S."]}, "run_times": {"this_property": ["r²SCAN DFPT Γ-point phonons, permittivity and Born charges with their ground state (7 atoms, 100 k-points, further k-points of its own for the field's response): 53 s on 16 vCPUs (AMD EPYC)."]}}